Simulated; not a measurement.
{"formula": "SrPtAuIn", "space_group": "R3m", "property": "electric field gradients and quadrupole couplings", "method": {"name": "r²SCAN", "program": "dft", "known_error": "These runs use's own PAW data, which differ from the ground state's."}, "notes": ["The gradients are for atoms at rest. Vzz is the tensor's principal value of largest size. A coupling is the size of eQVzz/h, for the isotope's tabulated quadrupole moment Q (Stone, IAEA, INDC(NDS)-0833, 2021).", "Spin–orbit coupling is left out, which can move the gradients at and beside Pt, Au and In. In our tests it moved some heavy elements' by next to nothing, and Bi's in Bi₂Se₃ by over half.", "We haven't compared a gradient at Pt with measurement, so the known error doesn't cover it."], "caution": "Some of these results are doubtful; see the notes after them.", "structure": {"cell": {"a": 4.675, "c": 15.621}, "sites": [["Sr", "3a", 0, 0, 0], ["Pt", "3a", 0, 0, 0.1995], ["Au", "3a", 0, 0, 0.7942], ["In", "3a", 0, 0, 0.5152]], "relaxed_in": "r²SCAN", "starting_structure": "a calculated one from the Alexandria database"}, "values": {"sites": {"Sr": {"Vzz_1e21_V_per_m2": -5.61, "asymmetry": 0.0, "isotope": "87Sr", "quadrupole_coupling_size_MHz": 41.4, "highest_NQR_line_MHz": 6.9}, "Pt": {"Vzz_1e21_V_per_m2": 19.5, "asymmetry": 0.0}, "Au": {"Vzz_1e21_V_per_m2": 25.6, "asymmetry": 0.0, "Vzz_axis": "along c", "isotope": "197Au", "quadrupole_coupling_size_MHz": 338, "highest_NQR_line_MHz": 169}, "In": {"Vzz_1e21_V_per_m2": 21.2, "asymmetry": 0.0, "isotope": "115In", "quadrupole_coupling_size_MHz": 395, "highest_NQR_line_MHz": 65.8}}}, "ground_state": {"method": "r²SCAN", "program": "dft", "energy_above_hull_meV_per_atom": 85, "magnetic_order": "none"}, "notes_on_the_results": {"notes": ["By Löwdin's projections in the DFT code, Au's d orbitals hold 9.68 electrons, and dxy + dx²−y² − (dxz + dyz)/2 − dz² is −0.04, with z along the axis of Vzz. These counts move charge from anions to cations, so they compare only between sites with like neighbours, and to about 0.03 electron. A positive imbalance makes Vzz more positive, but uneven p orbitals, which aren't counted, often outweigh it.", "The gradient at Pt is what is left of large parts that cancel.", "The gradient at Au is less sure than the known error says. Those of linear gold(I) were 11 to 38% too small, and those of square-planar gold(III) up to 1.9 mm/s off, most of all where the measured one is near zero.", "At Sr, Pt and In, a coarser mesh of k-points may change the gradient by up to a quarter, or by 0.04 × 10²¹ V/m² where it is small."]}, "run_times": {"this_property": ["r²SCAN single point with electric field gradients (4 atoms, 12,096 k-points): 6.3 min on 4 vCPUs (Intel Xeon).", "r²SCAN single point with electric field gradients on a coarser k-mesh as a check (4 atoms, 5,324 k-points): 32 s on 4 vCPUs (Intel Xeon).", "r²SCAN single point (4 atoms, 2,560 k-points): 34 s on 4 vCPUs (AMD EPYC).", "Together these used 30 vCPU-minutes."]}}